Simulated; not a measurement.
{"formula": "YAu2O4", "space_group": "C2/c", "property": "refractive index and optical absorption", "method": {"name": "r²SCAN by independent particles, moved to HSE06's gap, without excitons, local fields, phonons or spin–orbit coupling", "program": "dft", "known_error": "We have no test on magnets, and in our tests on 54 other crystals with direct gaps over 1.2 eV, it missed the refractive index measured below the gap by 3% on average."}, "notes": ["The onsets share the error of HSE06's gap. We have no test on such magnets, and in our tests on 44 magnetic insulators of 3d metals HSE06 missed the measured gap by 0.7 eV on average.", "The remaining notes are on the crystal's structure and ground state.", "r²SCAN can choose the wrong magnetic order, or give one to a crystal that really has none."], "caution": "Some of these results are doubtful; see the notes after them.", "values": {"refractive_index_at_long_wavelengths": 2.58, "electronic_permittivity": 6.67, "refractive_index_at_589_nm": 3.25, "refractive_index_at_589_nm_by_polarisation": {"at 21° from c": 2.64, "along b": 3.21, "at 64° from a": 3.86}, "birefringence_at_long_wavelengths": 0.114, "birefringence_at_589_nm": 1.219, "abbe_number": null, "onset_of_direct_absorption_at_1_per_μm_eV": 1.99, "onset_above_band_gap_eV": 0.12, "onset_of_direct_absorption_at_10_per_μm_eV": 2.03, "direct_absorption_at_589_nm_per_μm": 31, "efficiency_of_an_ideal_solar_cell_0.5_μm_thick_by_direct_absorption_percent": 20.0}, "structure": {"cell": {"a": 8.311, "b": 10.007, "c": 5.926, "beta": 133.02}, "sites": [["Y", "4e", 0, 0.3756, 0.25], ["Au", "4a", 0, 0, 0], ["Au", "4c", 0.25, 0.25, 0], ["O", "8f", 0.1749, 0.1832, 0.2383], ["O", "8f", 0.1795, 0.4275, 0.0788]], "relaxed_in": "r²SCAN", "starting_structure": "a guess, made by putting other elements into another crystal's structure, and relaxing or resizing it with learned potentials"}, "ground_state": {"method": "r²SCAN", "program": "dft", "energy_above_hull_meV_per_atom": 35, "magnetic_order": "antiferromagnetic"}, "notes_on_the_results": {"notes": ["Every transition is moved up by 1.15 eV, which makes the least direct gap 1.97 eV, as in HSE06. The band gap in HSE06 is 1.87 eV, and without phonons nothing is absorbed between the two.", "The transition across r²SCAN's least direct gap is forbidden or nearly so: its Kane energy 2|p|²/m is under 0.01 eV. The first transition at that point whose mean Kane energy is 1 eV or more lies 2.98 eV higher. But absorption is strong just above that gap, so the transition across the least direct gap doesn't describe the edge.", "The polarisations' onsets lie close together: their spread, from where one reaches 1 per μm to where all do, is 0.02 eV.", "Up to 9 eV, the mean ε₂, smoothed, has peaks of 5.2 at 2.1 eV, 7.6 at 5.0 eV, 7.1 at 7.0 eV and 6.7 at 7.5 eV.", "Light of 589 nm lies above the direct gap, so the index there is the real part of a complex one, which we haven't tested and which can change fast with the wavelength. The mean index doesn't rise from 656 nm to 486, where it is 3.06 and 2.36, so it has no Abbe number.", "Sunlight (AM1.5G) offers 17.7 mA/cm² above the band gap of 1.87 eV, of which a film 500 nm thick on a mirror, with no reflection at its front, absorbs 13.9 by direct transitions. With only the radiative loss of a perfect absorber with that gap, a film's efficiency would be 20.0%. That is as uncertain as the absorption near the edge.", "The shift exceeds the gap that it corrects, so the strength of the absorption near the edge is uncertain. Where that absorption is strong, the index is uncertain too, even at long wavelengths. In a magnet one shift for all transitions is crude, and those within an ion's own shell, which colour many such crystals, are missing. If p, d or f levels of Au form a band edge, spin–orbit coupling mixes them, which can brighten a weak or forbidden transition, though not one that parity forbids.", "The remaining notes are on the crystal's structure and ground state.", "Without a U, the gap in r²SCAN of a compound with moments on an open d shell can be several times too narrow."]}, "run_times": {"this_property": ["HSE06 single point with band energies (28 atoms, 18 k-points, bands at 7 k-points, spin-polarised): 1.7 min on 16 vCPUs (AMD EPYC).", "r²SCAN single point with independent-particle optics, 2 runs (28 atoms, 112 k-points, spin-polarised): 71 s (1 k-point for the optics, 56 empty bands) and 27 min (100 empty bands) on 16 vCPUs (AMD EPYC).", "Together these used 8.0 vCPU-hours."]}}